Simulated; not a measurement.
{"formula": "Na2TlOsBr8", "space_group": "P2/m", "property": "Mössbauer parameters", "of": {"nucleus": "189Os"}, "method": {"name": "r²SCAN+rVV10", "program": "dft", "known_error": "These runs use the DFT code's usual PAW data, as the ground state did."}, "notes": ["The parameters are for atoms at rest. Velocities are for the γ ray of 36.2 keV. The coupling is eQVzz, for the ground level's tabulated quadrupole moment Q of +860 mb (Stone, IAEA, INDC(NDS)-0833, 2021).", "The hyperfine field rests on the calculated magnetic order, leaves out its orbital and dipolar parts, which can be as large, and isn't given as a value. It has hardly been tested at this nucleus, and may be several times off.", "The isomer shift is against a source of ¹⁸⁹Ir, from the density at the nucleus by a straight line that is fitted to the measured shifts of 5 sites. So few sites, none of them in an alloy, make the known error itself unsure, and three of them are complex ions, which we calculated in salts of our own choice. We haven't compared this nucleus's calculated couplings with measured ones.", "Spin–orbit coupling is left out, which can move the gradients at and beside Tl and Os. In our tests it moved some heavy elements' by next to nothing, and Bi's in Bi₂Se₃ by over half.", "The gradients are those of the magnetic state, whose order, uneven filling of the orbitals or slight distortion can give a site a gradient or an asymmetry that the structure's symmetry forbids.", "The gradient at Os depends on how its open d shell is filled, which spin–orbit coupling, left out here, can change. In our tests on four salts of Fe with nearly degenerate d orbitals, the splittings were mostly 1.6 to 3 times too large.", "The remaining notes are on the crystal's structure and ground state.", "Without a U, the gap in r²SCAN+rVV10 of a compound with moments on an open d shell can be several times too narrow.", "The magnetic orders were compared without spin–orbit coupling, which is strong on Os, and can change which is lowest.", "r²SCAN+rVV10 can choose the wrong magnetic order, or give one to a crystal that really has none."], "values": {"sites": {"Os": {"isomer_shift_mm_per_s": 1.49, "quadrupole_coupling_mm_per_s": 21.21, "Vzz_1e21_V_per_m2": 29.8, "asymmetry": 0.76, "Vzz_axis": "at 46° to its shortest bond (to Br)", "contact_hyperfine_field_T": null}}}, "structure": {"cell": {"a": 6.01, "b": 8.152, "c": 7.005, "beta": 92.14}, "sites": [["Na", "2i", 0, 0.2457, 0], ["Tl", "1c", 0, 0, 0.5], ["Os", "1f", 0, 0.5, 0.5], ["Br", "2m", 0.2754, 0, 0.1864], ["Br", "2n", 0.2369, 0.5, 0.2126], ["Br", "4o", 0.2422, 0.2808, 0.6462]], "relaxed_in": "r²SCAN+rVV10", "starting_structure": "a calculated one from the Alexandria database"}, "ground_state": {"method": "r²SCAN+rVV10", "program": "dft", "energy_above_hull_meV_per_atom": 48, "magnetic_order": "antiferromagnetic"}, "notes_on_the_results": {"notes": ["At Os the calculation gives a contact hyperfine field of size 23.1 T.", "By Löwdin's projections in the DFT code, Os's d orbitals hold 6.70 electrons, and dxy + dx²−y² − (dxz + dyz)/2 − dz² is +0.40, with z along the axis of Vzz. These counts move charge from anions to cations, so they compare only between sites with like neighbours, and to about 0.03 electron. A positive imbalance makes Vzz more positive, but uneven p orbitals, which aren't counted, often outweigh it."]}, "run_times": {"this_property": ["r²SCAN+rVV10 single point with electric field gradients (24 atoms, 60 k-points, spin-polarised): 35 s on 16 vCPUs (Intel Xeon).", "r²SCAN+rVV10 single point (24 atoms, 60 k-points, spin-polarised): 91 s on 16 vCPUs (Intel Xeon).", "Together these used 34 vCPU-minutes."]}}